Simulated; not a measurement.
{"formula": "Ga2SiSe", "space_group": "I-42d", "property": "infrared spectrum", "method": {"name": "r²SCAN, from the harmonic vibrations at Γ and the Born charges", "program": "dft", "known_error": "In our tests of r²SCAN on 200 measured infrared and Raman lines of 41 crystals, half of the frequencies were within 1.6% and nine in ten within 7%, soft ones worst, but no intensity was compared with a measurement."}, "notes": ["By symmetry, the optical modes are A1 + 3B1, seen in Raman spectra alone; 3B2 + 6E, seen in both Raman and infrared spectra; and 2A2, seen in neither.", "Only a few kinds of bond are examined in naming a mode's motion, so it may also stretch others.", "The lines are at their harmonic, transverse frequencies. Stability away from Γ wasn't calculated. Intensities are areas, averaged over directions and for a mole of the formula as it's written. A relative one has the largest as 100, and is null where symmetry forbids the line. Brackets give the direction of the field that is absorbed. Only the main shares of the kinetic energy are given.", "The remaining notes are on the crystal's structure and ground state.", "The gap in r²SCAN is typically 20 to 30% too narrow, by our tests."], "values": {"infrared_active_lines": 9, "strongest_line_cm-1": 188, "its_intensity_km_per_mol": 270, "total_intensity_km_per_mol": 784, "highest_polar_longitudinal_frequency_cm-1": 416, "lines": [{"frequency_cm-1": 74, "symmetry": "E (⊥ c)", "relative_intensity": 0, "raman_active": true, "kinetic_energy": "Ga 73%, Se 23%"}, {"frequency_cm-1": 109, "symmetry": "E (⊥ c)", "relative_intensity": 2, "raman_active": true, "kinetic_energy": "Ga 82%, Si 17%"}, {"frequency_cm-1": 114, "symmetry": "B1", "relative_intensity": null, "raman_active": true, "kinetic_energy": "Ga 71%, Se 21%"}, {"frequency_cm-1": 120, "symmetry": "B2 (∥ c)", "relative_intensity": 0, "raman_active": true, "kinetic_energy": "Ga 77%"}, {"frequency_cm-1": 171, "symmetry": "B1", "relative_intensity": null, "raman_active": true, "kinetic_energy": "Se 79%, Ga 20%"}, {"frequency_cm-1": 172, "symmetry": "B2 (∥ c)", "relative_intensity": 60, "raman_active": true, "kinetic_energy": "Se 59%, Ga 40%"}, {"frequency_cm-1": 174, "symmetry": "E (⊥ c)", "relative_intensity": 21, "raman_active": true, "kinetic_energy": "Se 75%, Ga 20%"}, {"frequency_cm-1": 179, "symmetry": "A2", "relative_intensity": null, "raman_active": false, "kinetic_energy": "Ga 100%"}, {"frequency_cm-1": 188, "symmetry": "E (⊥ c)", "relative_intensity": 100, "raman_active": true, "kinetic_energy": "Se 68%, Ga 31%"}, {"frequency_cm-1": 189, "symmetry": "A1", "relative_intensity": null, "raman_active": true, "kinetic_energy": "Ga 100%"}, {"frequency_cm-1": 241, "symmetry": "A2", "relative_intensity": null, "raman_active": false, "kinetic_energy": "Ga 100%"}, {"frequency_cm-1": 349, "symmetry": "E (⊥ c)", "relative_intensity": 38, "raman_active": true, "kinetic_energy": "Si 86%", "motion": "stretches Ga–Si"}, {"frequency_cm-1": 380, "symmetry": "B1", "relative_intensity": null, "raman_active": true, "kinetic_energy": "Si 92%", "motion": "stretches Ga–Si"}, {"frequency_cm-1": 398, "symmetry": "E (⊥ c)", "relative_intensity": 37, "raman_active": true, "kinetic_energy": "Si 76%, Ga 24%", "motion": "stretches Ga–Si"}, {"frequency_cm-1": 411, "symmetry": "B2 (∥ c)", "relative_intensity": 31, "raman_active": true, "kinetic_energy": "Si 74%, Ga 26%", "motion": "stretches Ga–Si"}]}, "structure": {"cell": {"a": 5.679, "c": 11.481}, "sites": [["Ga", "8d", 0.2233, 0.25, 0.125], ["Si", "4a", 0, 0, 0], ["Se", "4b", 0, 0, 0.5]], "relaxed_in": "r²SCAN", "starting_structure": "a calculated one from the Alexandria database"}, "ground_state": {"method": "r²SCAN", "program": "dft", "energy_above_hull_meV_per_atom": 37, "magnetic_order": "none"}, "notes_on_the_results": {"notes": ["The Born charges, as means over directions and each element's atoms, are 2.01 for Ga, −1.16 for Si and −2.85 for Se."]}, "run_times": {"this_property": ["r²SCAN DFPT Γ-point phonons, permittivity and Born charges with their ground state (8 atoms, 147 k-points, further k-points of its own for the field's response): 42 s on 16 vCPUs (AMD EPYC)."]}}